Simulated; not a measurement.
{"formula": "Cs2KCdF5", "space_group": "Immm", "property": "refractive index and optical absorption", "method": {"name": "r²SCAN by independent particles, moved to HSE06's gap, without excitons, local fields, phonons or spin–orbit coupling", "program": "dft", "known_error": "In our tests on 54 crystals with direct gaps over 1.2 eV, it missed the refractive index measured below the gap by 3% on average, while Abbe numbers were about a quarter too high, and absorption near the edge was often only half the measured."}, "notes": ["The onsets rest on HSE06's gap, which is too narrow in such halides, and leave out excitons, which lower a real edge and so take back part of that error. In our tests on five, that gap lay from 1.5 eV under the measured edge of absorption to 0.3 above it.", "The remaining notes are on the crystal's structure and ground state.", "The gap of a halide in r²SCAN is typically 25 to 35% too narrow, by our tests."], "structure": {"cell": {"a": 4.363, "b": 6.397, "c": 13.954}, "sites": [["Cs", "4i", 0, 0, 0.2876], ["K", "2b", 0, 0.5, 0.5], ["Cd", "2d", 0.5, 0, 0.5], ["F", "2c", 0.5, 0.5, 0], ["F", "8l", 0, 0.2529, 0.1137]], "relaxed_in": "r²SCAN", "starting_structure": "a calculated one from the Alexandria database"}, "values": {"refractive_index_at_long_wavelengths": 1.5, "electronic_permittivity": 2.24, "refractive_index_at_589_nm": 1.51, "refractive_index_at_589_nm_by_polarisation": {"along a": 1.51, "along b": 1.5, "along c": 1.51}, "birefringence_at_long_wavelengths": 0.009, "birefringence_at_589_nm": 0.01, "abbe_number": 73, "onset_of_direct_absorption_at_1_per_μm_eV": 7.1, "onset_above_band_gap_eV": 1.0, "onset_of_direct_absorption_at_10_per_μm_eV": 7.71, "direct_absorption_at_589_nm_per_μm": 0, "efficiency_of_an_ideal_solar_cell_0.5_μm_thick_by_direct_absorption_percent": 0.0}, "ground_state": {"method": "r²SCAN", "program": "dft", "energy_above_hull_meV_per_atom": 81, "magnetic_order": "none"}, "notes_on_the_results": {"notes": ["Every transition is moved up by 1.21 eV, which makes the least direct gap 6.31 eV, as in HSE06. The band gap in HSE06 is 6.09 eV, and without phonons nothing is absorbed between the two.", "The transition across r²SCAN's least direct gap, at Γ, is forbidden or nearly so: its Kane energy 2|p|²/m is under 0.01 eV. The first transition at that point whose mean Kane energy is 1 eV or more lies 0.74 eV higher.", "Direct absorption that is under 1 per μm, but can still matter in a thick piece, begins at the least direct gap of 6.31 eV.", "Some polarisation reaches 1 per μm at 7.05 eV, and at 7.36 eV all of them do, a spread of 0.31 eV. By axis, it is first reached at 7.36 eV along a, 7.05 eV along b and 7.13 eV along c.", "Up to 13 eV, the mean ε₂, smoothed by 0.1 eV, has peaks of 1.3 at 9.8 eV and 1.5 at 10.9 eV."]}, "run_times": {"this_property": ["HSE06 single point with band energies (9 atoms, 36 k-points, bands at 4 k-points): 13 s on 16 vCPUs (Intel Xeon).", "r²SCAN single point with independent-particle optics (9 atoms, 96 k-points, 48-point k-mesh for the optics, 79 bands, k·p interpolation between the k-points): 28 s on 4 vCPUs (Intel Xeon).", "r²SCAN single point with independent-particle optics (9 atoms, 96 k-points, 1 k-point for the optics, 22 empty bands): 23 s on 4 vCPUs (Intel Xeon).", "Together these used 6.9 vCPU-minutes."]}}